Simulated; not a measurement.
{"formula": "CrFe3Rh6", "space_group": "P2_1/m", "property": "Bader charges", "method": {"name": "r²SCAN, with Bader's analysis of the density", "program": "our DFT code", "known_error": "In our tests on over 100 crystals, our DFT code's and VASP's mean charges of an element differed by 0.01 e in the median, and by about 0.3 e at most, in perchlorates, where our DFT code's match a calculation with all the electrons."}, "notes": ["Sites are numbered by element in the order of the structure's list, and are given only where an element's atoms differ by 0.05 e or more.", "A Bader charge is not an oxidation state: in a salt it's usually smaller, and in an alloy it also counts how the atoms share the space.", "Our own script averages the atoms' charges, and gives any maximum of the density on a bond between two like atoms of a non-metal or metalloid to those atoms.", "Electrons between the atoms, as in an electride, count as an atom's unless the density has a maximum there.", "The remaining notes are on the crystal's structure and ground state.", "r²SCAN puts the magnetic metals Cr, Fe and Co too low in energy beside many of their compounds, so one that has been made can seem unstable, most of all where that element is among its competing phases.", "r²SCAN can give a metal moments that are too large, or that the real one lacks, and can choose the wrong order."], "structure": {"cell": {"a": 7.128, "b": 4.332, "c": 9.352, "beta": 111.25}, "sites": [["Cr", "2e", 0.1135, 0.25, 0.0743], ["Fe", "2e", 0.3203, 0.25, 0.872], ["Fe", "2e", 0.6988, 0.25, 0.4734], ["Fe", "2e", 0.9104, 0.25, 0.2799], ["Rh", "2e", 0.1134, 0.25, 0.5746], ["Rh", "2e", 0.296, 0.25, 0.3668], ["Rh", "2e", 0.5063, 0.25, 0.1704], ["Rh", "2e", 0.5101, 0.25, 0.6702], ["Rh", "2e", 0.7207, 0.25, 0.9816], ["Rh", "2e", 0.9242, 0.25, 0.7801]], "relaxed_in": "r²SCAN", "starting_structure": "a calculated one from the Alexandria database"}, "values": {"mean_charges_e": {"Cr": 0.9, "Fe": 0.66, "Rh": -0.48}, "charges_of_unlike_sites_e": {"Fe1": 0.65, "Fe2": 0.71, "Fe3": 0.62, "Rh1": -0.5, "Rh2": -0.41, "Rh3": -0.48, "Rh4": -0.25, "Rh5": -0.63, "Rh6": -0.61}, "mean_basin_volumes_Å3": {"Cr": 9.9, "Fe": 10.4, "Rh": 15.6}}, "ground_state": {"method": "r²SCAN", "program": "our DFT code", "energy_above_hull_meV_per_atom": 93, "magnetic_order": "ferrimagnetic"}, "run_times": {"this_property": ["Our DFT code, r²SCAN single point with Bader charges (20 atoms, 336 k-points, spin-polarised): 3.8 min on 16 vCPUs (Intel Xeon)."]}}